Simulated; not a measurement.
{"material": "amorphous Hf₀.₈Al₀.₂O₁.₉ on Ge", "family": "amorphous insulators on silicon, germanium and other cubic channels", "design": {"channel": "Ge", "host": "Hf", "guest": "Al", "share": 0.2, "nitrogen": 0}, "what": "one periodic stack of amorphous Hf₀.₈Al₀.₂O₁.₉ and Ge(001), with two interfaces", "formula": "Al8Hf32Ge88O92", "method": "A stack is periodic, with two abrupt interfaces on Ge(001), and has no native oxide, interlayer, hydrogen or fixed charge. The insulator has just enough extra anions to take the electrons of the faces' cut bonds. The insulator was melted and quenched between the faces by the learned potential PET-MAD, with every mass set to 25 u, under restraints that keep the channel whole, its back bonds free of anions, the anions apart and the film unpolarised. Then r²SCAN relaxed it for up to about eight steps at one k-point, with the channel's inner planes held, and lined up the two sides by the potentials at their atoms. The insulator's edges are medians over 6 cells of the glass alone, which PET-MAD quenched and r²SCAN relaxed. They are from PBE0 with 1/ε∞ of exact exchange, in one snapshot of PET-MAD's zero-point and 300 K vibrations. The channel's edges are HSE06's at r²SCAN's lattice, with the valence edge raised as spin–orbit coupling raises r²SCAN's. The code is our DFT code, but for the channel's lattice and spin–orbit shift and the glass's ε∞, which are VASP's.", "check_against_measurements": {"summary": "This method failed its check, against internal photoemission from one group on 12 channels and photoemission from seven groups on silicon. Between channels, a change in the insulator's conduction edge over the channel's valence edge was 0.68 eV off (root mean square), where 0.5 was allowed and predicting no change gives 0.70. A change of insulator was 0.69 eV off for electrons, against 0.64, and 0.87 for holes, against 0.92. Without silica, both were about twice as far off as predicting no change. Against internal photoemission, the conduction edges of insulators other than silica lay 0.5 eV too low on silicon, on average, and 0.5 eV too high on germanium. Barriers for holes were 0.7 eV too high on average, and Al₂O₃'s and HfO₂'s on silicon 0.9 to 2.3 eV too high. Nine of the alloy channels weren't compared, SiGe among them. The channel's gap, which the barrier for electrons subtracts, is unchecked, as are the density, the permittivity and the bonds.", "properties": {}}, "caveats": ["The potential feels no long-range field, and it sets where the ions near the interface end up, and so the interface's dipole. Melting eight pairs again in r²SCAN moved their mean barriers by up to 0.7 eV, and the standard errors leave that out.", "A stack has a gap if r²SCAN gives it over 0.3 eV at its one k-point. The others are averaged in, and the mean is unsound if they are the majority.", "By our own rule, a cell is partly crystallised if its cations' strongest Bragg peak is over half a perfect crystal's. Glassy ones have 0.15 to 0.4 of it, and some lie between.", "The hybrid's gaps of these glasses can miss those of real films by about 2 eV either way. Silica's is 9.9 eV against a measured 8.9 (Afanas'ev and Stesmans, 2000)."], "against_photoemission": "This very pair wasn't compared. In the check's HfO₂ on Ge, the insulator's conduction edge over the channel's valence edge is 0.52 eV above one group's measured value, and the barrier for holes is within 0.1 eV of what follows from that group's gap of the insulator. This design may miss by another amount.", "this_stack": {"electron_barrier_ev": 2.913, "hole_barrier_ev": 2.859, "r2scan_gap_at_one_k_point_ev": 0.526}, "mean_of_all_stacks": {"electron_barrier_ev": 2.818, "hole_barrier_ev": 2.953, "percent_with_a_gap": 90.0}, "partly_crystallised": false, "strongest_bragg_peak_of_the_cations": 0.231, "mean_atom_of_the_channel_faces": {"bonds_to_insulator_anions": 2.0, "bonds_to_insulator_cations": 0.125, "bonds_along_the_face": 0.0, "share_with_under_four_bonds": 0.062}, "largest_force_left_ev_angstrom": 0.11, "quench_ps": 13.8, "structure_from_learned_potential": {"lattice_angstrom": [[11.361, 0.0, 0.0], [0.0, 11.361, 0.0], [0.0, 0.0, 29.247]], "sites_fractional": [["Ge", 0.0076, 0.021, 0.4936], ["Ge", 0.2193, 0.2265, 0.4736], ["Ge", 0.0134, 0.4786, 0.4742], ["Ge", 0.2338, 0.7446, 0.4752], ["Ge", 0.5031, 0.015, 0.4926], ["Ge", 0.7294, 0.2223, 0.4964], ["Ge", 0.507, 0.5163, 0.4975], ["Ge", 0.729, 0.7272, 0.4912], ["Ge", 0.1242, 0.3621, 0.4224], ["Ge", 0.3714, 0.1134, 0.437], ["Ge", 0.1115, 0.8861, 0.4377], ["Ge", 0.3785, 0.6178, 0.4394], ["Ge", 0.6212, 0.3713, 0.4471], ["Ge", 0.8642, 0.119, 0.4414], ["Ge", 0.6205, 0.8725, 0.4434], ["Ge", 0.8756, 0.6252, 0.4409], ["Ge", 0.9844, 0.2379, 0.3861], ["Ge", 0.2473, 0.9949, 0.3878], ["Ge", 0.9949, 0.7492, 0.3898], ["Ge", 0.2543, 0.5007, 0.3866], ["Ge", 0.4992, 0.2498, 0.3925], ["Ge", 0.745, 0.9937, 0.3913], ["Ge", 0.4985, 0.7509, 0.3909], ["Ge", 0.748, 0.4964, 0.3931], ["Ge", 0.125, 0.125, 0.3399], ["Ge", 0.375, 0.375, 0.3399], ["Ge", 0.125, 0.625, 0.3399], ["Ge", 0.375, 0.875, 0.3399], ["Ge", 0.625, 0.125, 0.3399], ["Ge", 0.875, 0.375, 0.3399], ["Ge", 0.625, 0.625, 0.3399], ["Ge", 0.875, 0.875, 0.3399], ["Ge", 0.0, 0.0, 0.2913], ["Ge", 0.25, 0.25, 0.2913], ["Ge", 0.0, 0.5, 0.2913], ["Ge", 0.25, 0.75, 0.2913], ["Ge", 0.5, 0.0, 0.2913], ["Ge", 0.75, 0.25, 0.2913], ["Ge", 0.5, 0.5, 0.2913], ["Ge", 0.75, 0.75, 0.2913], ["Ge", 0.125, 0.375, 0.2428], ["Ge", 0.375, 0.125, 0.2428], ["Ge", 0.125, 0.875, 0.2428], ["Ge", 0.375, 0.625, 0.2428], ["Ge", 0.625, 0.375, 0.2428], ["Ge", 0.875, 0.125, 0.2428], ["Ge", 0.625, 0.875, 0.2428], ["Ge", 0.875, 0.625, 0.2428], ["Ge", 0.0, 0.25, 0.1942], ["Ge", 0.25, 0.0, 0.1942], ["Ge", 0.0, 0.75, 0.1942], ["Ge", 0.25, 0.5, 0.1942], ["Ge", 0.5, 0.25, 0.1942], ["Ge", 0.75, 0.0, 0.1942], ["Ge", 0.5, 0.75, 0.1942], ["Ge", 0.75, 0.5, 0.1942], ["Ge", 0.125, 0.125, 0.1457], ["Ge", 0.375, 0.375, 0.1457], ["Ge", 0.125, 0.625, 0.1457], ["Ge", 0.375, 0.875, 0.1457], ["Ge", 0.625, 0.125, 0.1457], ["Ge", 0.875, 0.375, 0.1457], ["Ge", 0.625, 0.625, 0.1457], ["Ge", 0.875, 0.875, 0.1457], ["Ge", 0.0004, 0.0015, 0.0953], ["Ge", 0.2561, 0.2458, 0.0957], ["Ge", 0.0033, 0.4977, 0.0982], ["Ge", 0.2527, 0.7494, 0.0956], ["Ge", 0.5044, 0.0016, 0.0967], ["Ge", 0.7494, 0.2489, 0.0962], ["Ge", 0.5034, 0.5023, 0.0942], ["Ge", 0.7469, 0.7533, 0.0955], ["Ge", 0.134, 0.3776, 0.0501], ["Ge", 0.3909, 0.1297, 0.0464], ["Ge", 0.1338, 0.8822, 0.0474], ["Ge", 0.3845, 0.634, 0.0446], ["Ge", 0.6343, 0.3773, 0.0459], ["Ge", 0.8691, 0.1217, 0.047], ["Ge", 0.6293, 0.8861, 0.0461], ["Ge", 0.8769, 0.6232, 0.052], ["Ge", 0.9904, 0.2642, 0.0057], ["Ge", 0.2851, 0.9859, 0.0004], ["Ge", 0.0154, 0.7346, 0.0066], ["Ge", 0.2536, 0.5049, 0.0002], ["Ge", 0.4941, 0.2778, 0.9945], ["Ge", 0.7467, 0.0083, 0.9914], ["Ge", 0.4938, 0.782, 0.9955], ["Ge", 0.7857, 0.4804, 0.9999], ["O", 0.5585, 0.7147, 0.8402], ["O", 0.4714, 0.3254, 0.7839], ["O", 0.203, 0.6526, 0.8498], ["O", 0.2272, 0.0747, 0.9571], ["O", 0.8991, 0.3013, 0.6185], ["O", 0.1183, 0.1326, 0.5057], ["O", 0.0217, 0.5064, 0.8956], ["Hf", 0.3485, 0.9243, 0.6145], ["Hf", 0.739, 0.3453, 0.8348], ["O", 0.2319, 0.8275, 0.778], ["Hf", 0.3032, 0.3475, 0.804], ["O", 0.7893, 0.9953, 0.8711], ["Al", 0.8253, 0.9041, 0.5797], ["O", 0.8125, 0.536, 0.6697], ["O", 0.2213, 0.0484, 0.6094], ["O", 0.3024, 0.4352, 0.7399], ["Al", 0.1948, 0.2037, 0.6173], ["O", 0.9117, 0.3656, 0.4911], ["O", 0.6791, 0.0993, 0.9515], ["Hf", 0.177, 0.8461, 0.8519], ["Hf", 0.3843, 0.6381, 0.8451], ["Al", 0.228, 0.7104, 0.5878], ["Hf", 0.2572, 0.411, 0.5621], ["Hf", 0.0677, 0.9706, 0.6447], ["O", 0.612, 0.2062, 0.6144], ["O", 0.0903, 0.4351, 0.6722], ["O", 0.8172, 0.7884, 0.625], ["O", 0.7078, 0.0108, 0.5821], ["O", 0.5975, 0.132, 0.5163], ["O", 0.2538, 0.5628, 0.6014], ["O", 0.7792, 0.7778, 0.5436], ["O", 0.9169, 0.3942, 0.8347], ["O", 0.4676, 0.054, 0.6336], ["O", 0.4307, 0.5005, 0.5502], ["Hf", 0.4411, 0.2516, 0.6547], ["Hf", 0.779, 0.6196, 0.6115], ["Al", 0.3887, 0.0966, 0.8644], ["Hf", 0.8855, 0.8492, 0.901], ["Hf", 0.5117, 0.9908, 0.7083], ["O", 0.4021, 0.6187, 0.7776], ["O", 0.5267, 0.0203, 0.882], ["O", 0.1903, 0.7287, 0.5305], ["O", 0.326, 0.4656, 0.8514], ["O", 0.6177, 0.124, 0.7466], ["O", 0.2041, 0.6787, 0.7079], ["Hf", 0.8061, 0.8604, 0.6911], ["Hf", 0.2142, 0.1383, 0.722], ["O", 0.7835, 0.7245, 0.7346], ["Hf", 0.9518, 0.3719, 0.5591], ["O", 0.6334, 0.1964, 0.8399], ["O", 0.2064, 0.2061, 0.7872], ["O", 0.9496, 0.9602, 0.5433], ["O", 0.3801, 0.8801, 0.6804], ["Hf", 0.8007, 0.5211, 0.7364], ["Hf", 0.1224, 0.0967, 0.9044], ["Al", 0.5336, 0.183, 0.7923], ["O", 0.5216, 0.2892, 0.9351], ["O", 0.1544, 0.9771, 0.7071], ["O", 0.4383, 0.0673, 0.8072], ["O", 0.6497, 0.931, 0.6779], ["O", 0.7389, 0.5349, 0.9479], ["O", 0.0314, 0.9572, 0.8883], ["O", 0.8015, 0.217, 0.6848], ["O", 0.3998, 0.1337, 0.7132], ["Hf", 0.7865, 0.1598, 0.6174], ["O", 0.7686, 0.7308, 0.8727], ["Hf", 0.1409, 0.5162, 0.7277], ["O", 0.6197, 0.6224, 0.5078], ["O", 0.0048, 0.9024, 0.7971], ["O", 0.1289, 0.6267, 0.9916], ["Hf", 0.39, 0.3992, 0.9124], ["O", 0.1179, 0.3073, 0.5816], ["Hf", 0.8524, 0.9972, 0.7999], ["O", 0.6949, 0.882, 0.8022], ["Hf", 0.1241, 0.648, 0.9194], ["Hf", 0.9768, 0.3029, 0.6813], ["Hf", 0.9528, 0.34, 0.9042], ["O", 0.5748, 0.739, 0.9481], ["O", 0.0458, 0.2054, 0.7326], ["O", 0.8436, 0.987, 0.7342], ["O", 0.9514, 0.4127, 0.7406], ["O", 0.0935, 0.4787, 0.5275], ["O", 0.3388, 0.2718, 0.5948], ["Hf", 0.7079, 0.7032, 0.8007], ["Hf", 0.6434, 0.622, 0.9034], ["O", 0.8834, 0.1677, 0.8034], ["O", 0.4484, 0.6348, 0.6893], ["O", 0.7989, 0.2679, 0.8937], ["O", 0.8367, 0.9081, 0.9622], ["O", 0.7364, 0.3544, 0.7637], ["O", 0.0646, 0.1549, 0.6507], ["Hf", 0.0095, 0.5682, 0.8277], ["O", 0.4278, 0.4333, 0.6552], ["O", 0.2022, 0.801, 0.9163], ["O", 0.1274, 0.4375, 0.7969], ["O", 0.9011, 0.381, 0.9775], ["O", 0.3698, 0.3803, 0.9851], ["O", 0.4838, 0.8689, 0.7591], ["O", 0.2976, 0.337, 0.5027], ["O", 0.3673, 0.8215, 0.8485], ["O", 0.4729, 0.5552, 0.9017], ["Hf", 0.518, 0.8987, 0.8279], ["O", 0.3902, 0.889, 0.9757], ["O", 0.3807, 0.7525, 0.5959], ["O", 0.9915, 0.837, 0.6843], ["O", 0.03, 0.2164, 0.9492], ["O", 0.8447, 0.5896, 0.8012], ["O", 0.0424, 0.6443, 0.764], ["O", 0.2486, 0.0242, 0.8648], ["Al", 0.6748, 0.0992, 0.8905], ["O", 0.259, 0.2473, 0.6713], ["Hf", 0.021, 0.2762, 0.7952], ["Hf", 0.08, 0.8137, 0.7434], ["Al", 0.6889, 0.249, 0.7229], ["O", 0.457, 0.9846, 0.5511], ["O", 0.8065, 0.2339, 0.5493], ["Hf", 0.4435, 0.5871, 0.6203], ["O", 0.891, 0.0029, 0.6285], ["O", 0.6107, 0.6001, 0.6087], ["O", 0.3528, 0.2488, 0.8696], ["O", 0.0678, 0.238, 0.8649], ["O", 0.1745, 0.8363, 0.6162], ["O", 0.9741, 0.7343, 0.9477], ["O", 0.011, 0.7317, 0.8628], ["O", 0.5678, 0.3276, 0.6999], ["Al", 0.5661, 0.0749, 0.5831], ["Hf", 0.479, 0.4789, 0.7263], ["O", 0.6294, 0.5621, 0.7546], ["Hf", 0.3564, 0.7505, 0.7322], ["O", 0.8732, 0.5212, 0.5706], ["O", 0.6697, 0.4911, 0.855], ["O", 0.2466, 0.5066, 0.9379]]}, "structure_after_r2scan": {"lattice_angstrom": [[11.361, 0.0, 0.0], [0.0, 11.361, 0.0], [0.0, 0.0, 29.247]], "sites_fractional": [["Ge", 0.0075, 0.0218, 0.4922], ["Ge", 0.2188, 0.2266, 0.4729], ["Ge", 0.0102, 0.4775, 0.4729], ["Ge", 0.2326, 0.7444, 0.474], ["Ge", 0.5061, 0.0179, 0.4911], ["Ge", 0.7306, 0.2243, 0.4949], ["Ge", 0.5081, 0.5184, 0.4959], ["Ge", 0.7299, 0.7283, 0.4908], ["Ge", 0.1232, 0.362, 0.4222], ["Ge", 0.3723, 0.1158, 0.4369], ["Ge", 0.1118, 0.8876, 0.4367], ["Ge", 0.3786, 0.6164, 0.4385], ["Ge", 0.6216, 0.3729, 0.4478], ["Ge", 0.8644, 0.1206, 0.4414], ["Ge", 0.6228, 0.8736, 0.4432], ["Ge", 0.8759, 0.6265, 0.4411], ["Ge", 0.9837, 0.2377, 0.3855], ["Ge", 0.2491, 0.9964, 0.3872], ["Ge", 0.9952, 0.7486, 0.389], ["Ge", 0.2528, 0.4998, 0.3858], ["Ge", 0.5007, 0.2513, 0.392], ["Ge", 0.7467, 0.9953, 0.3903], ["Ge", 0.4988, 0.7518, 0.3903], ["Ge", 0.7481, 0.4966, 0.3928], ["Ge", 0.125, 0.125, 0.3399], ["Ge", 0.375, 0.375, 0.3399], ["Ge", 0.125, 0.625, 0.3399], ["Ge", 0.375, 0.875, 0.3399], ["Ge", 0.625, 0.125, 0.3399], ["Ge", 0.875, 0.375, 0.3399], ["Ge", 0.625, 0.625, 0.3399], ["Ge", 0.875, 0.875, 0.3399], ["Ge", 0.0, 0.0, 0.2913], ["Ge", 0.25, 0.25, 0.2913], ["Ge", 0.0, 0.5, 0.2913], ["Ge", 0.25, 0.75, 0.2913], ["Ge", 0.5, 0.0, 0.2913], ["Ge", 0.75, 0.25, 0.2913], ["Ge", 0.5, 0.5, 0.2913], ["Ge", 0.75, 0.75, 0.2913], ["Ge", 0.125, 0.375, 0.2428], ["Ge", 0.375, 0.125, 0.2428], ["Ge", 0.125, 0.875, 0.2428], ["Ge", 0.375, 0.625, 0.2428], ["Ge", 0.625, 0.375, 0.2428], ["Ge", 0.875, 0.125, 0.2428], ["Ge", 0.625, 0.875, 0.2428], ["Ge", 0.875, 0.625, 0.2428], ["Ge", 0.0, 0.25, 0.1942], ["Ge", 0.25, 0.0, 0.1942], ["Ge", 0.0, 0.75, 0.1942], ["Ge", 0.25, 0.5, 0.1942], ["Ge", 0.5, 0.25, 0.1942], ["Ge", 0.75, 0.0, 0.1942], ["Ge", 0.5, 0.75, 0.1942], ["Ge", 0.75, 0.5, 0.1942], ["Ge", 0.125, 0.125, 0.1457], ["Ge", 0.375, 0.375, 0.1457], ["Ge", 0.125, 0.625, 0.1457], ["Ge", 0.375, 0.875, 0.1457], ["Ge", 0.625, 0.125, 0.1457], ["Ge", 0.875, 0.375, 0.1457], ["Ge", 0.625, 0.625, 0.1457], ["Ge", 0.875, 0.875, 0.1457], ["Ge", 0.9993, 0.0021, 0.0956], ["Ge", 0.2545, 0.2474, 0.0963], ["Ge", 0.0019, 0.4984, 0.0985], ["Ge", 0.2517, 0.7494, 0.0958], ["Ge", 0.5035, 0.0024, 0.097], ["Ge", 0.7493, 0.2481, 0.0965], ["Ge", 0.5028, 0.5026, 0.0946], ["Ge", 0.7461, 0.7538, 0.0963], ["Ge", 0.1318, 0.378, 0.05], ["Ge", 0.3862, 0.1287, 0.0467], ["Ge", 0.1299, 0.8809, 0.0475], ["Ge", 0.3821, 0.6322, 0.0447], ["Ge", 0.6319, 0.3755, 0.0461], ["Ge", 0.8682, 0.122, 0.046], ["Ge", 0.6278, 0.8851, 0.0464], ["Ge", 0.8741, 0.6234, 0.0521], ["Ge", 0.9886, 0.2672, 0.0059], ["Ge", 0.28, 0.9847, 0.0013], ["Ge", 0.0143, 0.7322, 0.0074], ["Ge", 0.2516, 0.5042, 0.001], ["Ge", 0.4883, 0.2782, 0.9956], ["Ge", 0.7448, 0.0064, 0.9914], ["Ge", 0.4905, 0.7813, 0.9969], ["Ge", 0.7828, 0.4808, 0.0008], ["O", 0.5553, 0.7137, 0.8404], ["O", 0.472, 0.3249, 0.7856], ["O", 0.2003, 0.6529, 0.8498], ["O", 0.2218, 0.0721, 0.9578], ["O", 0.9053, 0.296, 0.6174], ["O", 0.1181, 0.1328, 0.5053], ["O", 0.0217, 0.5109, 0.8954], ["Hf", 0.3492, 0.928, 0.613], ["Hf", 0.74, 0.3459, 0.8358], ["O", 0.2299, 0.8292, 0.7776], ["Hf", 0.3032, 0.3483, 0.8025], ["O", 0.7855, 0.9925, 0.8723], ["Al", 0.8251, 0.907, 0.579], ["O", 0.8097, 0.5447, 0.6686], ["O", 0.2225, 0.0521, 0.6089], ["O", 0.3036, 0.4382, 0.7392], ["Al", 0.1982, 0.2082, 0.6162], ["O", 0.9088, 0.365, 0.4901], ["O", 0.6739, 0.0948, 0.9514], ["Hf", 0.1742, 0.8474, 0.851], ["Hf", 0.382, 0.6368, 0.8441], ["Al", 0.2277, 0.7133, 0.5869], ["Hf", 0.2561, 0.4135, 0.5601], ["Hf", 0.0688, 0.973, 0.6441], ["O", 0.61, 0.21, 0.6127], ["O", 0.0899, 0.4372, 0.6723], ["O", 0.8174, 0.794, 0.6249], ["O", 0.7068, 0.0121, 0.5817], ["O", 0.5993, 0.1348, 0.5152], ["O", 0.2543, 0.5654, 0.5998], ["O", 0.7789, 0.7753, 0.5443], ["O", 0.9179, 0.3975, 0.8341], ["O", 0.4688, 0.0559, 0.6323], ["O", 0.4311, 0.5037, 0.5485], ["Hf", 0.4424, 0.2554, 0.653], ["Hf", 0.7791, 0.6252, 0.6089], ["Al", 0.3837, 0.0965, 0.8636], ["Hf", 0.8839, 0.8483, 0.9016], ["Hf", 0.5086, 0.9945, 0.7074], ["O", 0.3992, 0.6222, 0.7765], ["O", 0.5193, 0.0166, 0.8823], ["O", 0.1896, 0.7302, 0.5292], ["O", 0.3245, 0.4647, 0.8508], ["O", 0.6171, 0.1267, 0.7468], ["O", 0.2022, 0.6824, 0.7068], ["Hf", 0.804, 0.8622, 0.6913], ["Hf", 0.2093, 0.1444, 0.7181], ["O", 0.7818, 0.7277, 0.7349], ["Hf", 0.951, 0.3708, 0.558], ["O", 0.6352, 0.1931, 0.8415], ["O", 0.2055, 0.2091, 0.7846], ["O", 0.9463, 0.9594, 0.5411], ["O", 0.3793, 0.8828, 0.6789], ["Hf", 0.8006, 0.5261, 0.7353], ["Hf", 0.1205, 0.098, 0.904], ["Al", 0.535, 0.1833, 0.7933], ["O", 0.5168, 0.2896, 0.9365], ["O", 0.1549, 0.9788, 0.7068], ["O", 0.4374, 0.0691, 0.8072], ["O", 0.6499, 0.9372, 0.6782], ["O", 0.7324, 0.5394, 0.9502], ["O", 0.0268, 0.9607, 0.8892], ["O", 0.7979, 0.2232, 0.6838], ["O", 0.3966, 0.1353, 0.7117], ["Hf", 0.7849, 0.1629, 0.6167], ["O", 0.7658, 0.731, 0.8736], ["Hf", 0.1409, 0.5197, 0.727], ["O", 0.6203, 0.6239, 0.5066], ["O", 0.0017, 0.9024, 0.7972], ["O", 0.1291, 0.6273, 0.9923], ["Hf", 0.3858, 0.3992, 0.9124], ["O", 0.1189, 0.3082, 0.5805], ["Hf", 0.8494, 0.9983, 0.7999], ["O", 0.6905, 0.8827, 0.803], ["Hf", 0.1241, 0.6502, 0.9196], ["Hf", 0.9748, 0.3061, 0.6813], ["Hf", 0.9573, 0.3455, 0.904], ["O", 0.5687, 0.739, 0.9486], ["O", 0.0398, 0.2086, 0.7328], ["O", 0.8419, 0.9888, 0.7345], ["O", 0.9491, 0.4183, 0.7396], ["O", 0.0915, 0.4791, 0.5262], ["O", 0.3401, 0.2753, 0.5929], ["Hf", 0.7057, 0.7032, 0.801], ["Hf", 0.64, 0.6231, 0.9037], ["O", 0.8846, 0.1679, 0.8054], ["O", 0.4473, 0.6392, 0.6878], ["O", 0.8012, 0.2825, 0.8958], ["O", 0.8344, 0.9032, 0.9639], ["O", 0.7367, 0.3557, 0.7643], ["O", 0.0742, 0.1581, 0.6538], ["Hf", 0.0093, 0.5713, 0.8269], ["O", 0.4323, 0.4382, 0.6531], ["O", 0.2001, 0.8038, 0.9158], ["O", 0.1269, 0.4401, 0.7959], ["O", 0.9017, 0.3862, 0.9787], ["O", 0.3627, 0.3769, 0.9858], ["O", 0.48, 0.8724, 0.7582], ["O", 0.2973, 0.339, 0.5012], ["O", 0.3636, 0.8194, 0.8482], ["O", 0.4708, 0.5537, 0.9018], ["Hf", 0.513, 0.8973, 0.8269], ["O", 0.3858, 0.8873, 0.9778], ["O", 0.3801, 0.7563, 0.5943], ["O", 0.9891, 0.8429, 0.6839], ["O", 0.0325, 0.2215, 0.9498], ["O", 0.8446, 0.5938, 0.8006], ["O", 0.0421, 0.6478, 0.7637], ["O", 0.2446, 0.024, 0.8641], ["Al", 0.6651, 0.0885, 0.8904], ["O", 0.2623, 0.2563, 0.6695], ["Hf", 0.0208, 0.2782, 0.7952], ["Hf", 0.0787, 0.8176, 0.7429], ["Al", 0.687, 0.2527, 0.7231], ["O", 0.4576, 0.9877, 0.5492], ["O", 0.8048, 0.2366, 0.5484], ["Hf", 0.444, 0.5909, 0.6184], ["O", 0.8943, 0.0103, 0.6266], ["O", 0.6113, 0.6052, 0.6072], ["O", 0.3474, 0.2474, 0.8705], ["O", 0.0693, 0.2408, 0.8647], ["O", 0.1736, 0.8394, 0.6148], ["O", 0.9744, 0.735, 0.9486], ["O", 0.0093, 0.7343, 0.8635], ["O", 0.565, 0.3301, 0.7002], ["Al", 0.566, 0.0778, 0.5817], ["Hf", 0.4784, 0.4844, 0.7245], ["O", 0.6284, 0.5639, 0.7543], ["Hf", 0.3544, 0.7541, 0.7305], ["O", 0.8718, 0.5192, 0.5703], ["O", 0.6712, 0.4932, 0.8552], ["O", 0.2459, 0.5078, 0.9387]]}, "definitions": "The barrier for holes is the channel's valence edge less the insulator's, and that for electrons is the insulator's conduction edge less the channel's. By our own rule, the glass's valence edge passes over one filled level for every 20 anions, which in oxides usually puts it 0.2 to 0.7 eV under the highest, and with nitrogen can put it further. Its conduction edge passes over up to as many empty levels that are spread over fewer than ten atoms.", "run_times": ["r²SCAN and HSE06 on the channel's crystal in our DFT code (8 atoms): 44 s on 16 vCPUs (Intel Xeon).", "melt, quench and vibrations of the glass with PET-MAD, 6 runs (116 atoms): 1,861 to 2,797 s each on 4 vCPUs (AMD EPYC).", "r²SCAN relaxation of the glass in our DFT code, 6 runs (116 atoms): 190 to 754 s each on 16 vCPUs (AMD EPYC, Intel Xeon).", "levels of the glass in our DFT code, once with HSE06 and twice with dielectric-dependent PBE0, 6 runs (116 atoms): 586 to 992 s each on 16 vCPUs (AMD EPYC, Intel Xeon).", "melt and quench of the insulator on the channel with PET-MAD, 10 runs (220 atoms): 719 to 1,246 s each on 16 vCPUs (AMD EPYC, Intel Xeon).", "r²SCAN relaxation of the stack in our DFT code, 10 runs (220 atoms): 280 to 566 s each on 16 vCPUs (AMD EPYC, Intel Xeon)."]}